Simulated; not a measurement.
{"series": "Responses to fields and strains: Al0.75Sc0.25N with 3n O on anion sites and n cation vacancies, in a cell of 48 formula units, stress-free", "what_changes": "the number n", "about": "These values are gathered from the members' own records, and the series may have further members that aren't given here. A pair of members is compared in the methods that have both. The methods disagree on it if two put it in opposite orders, each by more than any stated margin, and it's otherwise too close to tell if one is within that margin. Signs are counted likewise. A percentage is null where the mean size is within the margin. Agreement between methods doesn't show that they're right.", "quantities": [{"quantity": "the wurtzite phase's static permittivity along c", "methods_and_checks": ["DFT, for one domain at 0 K, from structures that the learned potential PET-MAD proposed. Each functional has its own relaxations. Against measurements, the static permittivity of stress-free cells in r²SCAN+rVV10 had errors of −35 to +15% (9 values) in AlN and its alloys."], "members": [{"member": "n = 0 (Al36Sc12N48)", "r²SCAN+rVV10": 11.97, "r²SCAN": 11.98, "PBEsol": 12.8, "LDA": 12.58, "HSE06": 11.86}, {"member": "n = 1 (Al35Sc12N45O3)", "r²SCAN+rVV10": 11.52, "r²SCAN": 11.54, "PBEsol": 12.33, "LDA": 12.08, "HSE06": 11.39}, {"member": "n = 2 (Al34Sc12N42O6)", "r²SCAN+rVV10": 11.62, "r²SCAN": 11.66, "PBEsol": 12.45, "LDA": 12.17, "HSE06": 11.48}], "agreement": {"margin": 0.05, "all methods": {"on_each_member's_sign": {"agree": 3, "disagree": 0}, "on_each_pair's_order": {"agree": 3, "disagree": 0}}, "r²SCAN against r²SCAN+rVV10": {"on_each_member's_sign": {"agree": 3, "disagree": 0}, "on_each_pair's_order": {"agree": 3, "disagree": 0}, "mean_difference": 0.0233, "mean_absolute_difference_as_percent_of_the_mean_size": 0.2, "mean_absolute_difference_in_changes_between_members_as_percent_of_their_mean_size": 6.7}, "PBEsol against r²SCAN+rVV10": {"on_each_member's_sign": {"agree": 3, "disagree": 0}, "on_each_pair's_order": {"agree": 3, "disagree": 0}, "mean_difference": 0.823, "mean_absolute_difference_as_percent_of_the_mean_size": 7.0, "mean_absolute_difference_in_changes_between_members_as_percent_of_their_mean_size": 4.4}, "LDA against r²SCAN+rVV10": {"on_each_member's_sign": {"agree": 3, "disagree": 0}, "on_each_pair's_order": {"agree": 3, "disagree": 0}, "mean_difference": 0.573, "mean_absolute_difference_as_percent_of_the_mean_size": 4.9, "mean_absolute_difference_in_changes_between_members_as_percent_of_their_mean_size": 13.3}, "HSE06 against r²SCAN+rVV10": {"on_each_member's_sign": {"agree": 3, "disagree": 0}, "on_each_pair's_order": {"agree": 3, "disagree": 0}, "mean_difference": -0.127, "mean_absolute_difference_as_percent_of_the_mean_size": 1.1, "mean_absolute_difference_in_changes_between_members_as_percent_of_their_mean_size": 6.7}}}, {"quantity": "the wurtzite phase's e33, in C/m²", "methods_and_checks": ["DFT, for one domain at 0 K, from structures that the learned potential PET-MAD proposed. Each functional has its own relaxations. Against measurements, the constants e of stress-free cells in r²SCAN+rVV10 had errors of −13 to +24% (14 values) in AlN and its alloys."], "members": [{"member": "n = 0 (Al36Sc12N48)", "r²SCAN+rVV10": 2.25, "r²SCAN": 2.17, "PBEsol": 2.36, "LDA": 2.49, "HSE06": 2.27}, {"member": "n = 1 (Al35Sc12N45O3)", "r²SCAN+rVV10": 2.05, "r²SCAN": 1.97, "PBEsol": 2.15, "LDA": 2.25, "HSE06": 2.04}, {"member": "n = 2 (Al34Sc12N42O6)", "r²SCAN+rVV10": 2.01, "r²SCAN": 1.94, "PBEsol": 2.11, "LDA": 2.22, "HSE06": 2.0}], "agreement": {"margin": 0.015, "all methods": {"on_each_member's_sign": {"agree": 3, "disagree": 0}, "on_each_pair's_order": {"agree": 3, "disagree": 0}}, "r²SCAN against r²SCAN+rVV10": {"on_each_member's_sign": {"agree": 3, "disagree": 0}, "on_each_pair's_order": {"agree": 3, "disagree": 0}, "mean_difference": -0.0767, "mean_absolute_difference_as_percent_of_the_mean_size": 3.6, "mean_absolute_difference_in_changes_between_members_as_percent_of_their_mean_size": 4.2}, "PBEsol against r²SCAN+rVV10": {"on_each_member's_sign": {"agree": 3, "disagree": 0}, "on_each_pair's_order": {"agree": 3, "disagree": 0}, "mean_difference": 0.103, "mean_absolute_difference_as_percent_of_the_mean_size": 4.9, "mean_absolute_difference_in_changes_between_members_as_percent_of_their_mean_size": 4.2}, "LDA against r²SCAN+rVV10": {"on_each_member's_sign": {"agree": 3, "disagree": 0}, "on_each_pair's_order": {"agree": 3, "disagree": 0}, "mean_difference": 0.217, "mean_absolute_difference_as_percent_of_the_mean_size": 10.3, "mean_absolute_difference_in_changes_between_members_as_percent_of_their_mean_size": 16.7}, "HSE06 against r²SCAN+rVV10": {"on_each_member's_sign": {"agree": 3, "disagree": 0}, "on_each_pair's_order": {"agree": 3, "disagree": 0}, "mean_difference": 0.0, "mean_absolute_difference_as_percent_of_the_mean_size": 0.6, "mean_absolute_difference_in_changes_between_members_as_percent_of_their_mean_size": 12.5}}}, {"quantity": "the wurtzite phase's d33 with its plane clamped, in pm/V", "methods_and_checks": ["DFT, for one domain at 0 K, from structures that the learned potential PET-MAD proposed. Each functional has its own relaxations. Against measurements, the constants d of stress-free cells in r²SCAN+rVV10 had errors of −22 to +28% (9 values) in AlN and its alloys."], "members": [{"member": "n = 0 (Al36Sc12N48)", "r²SCAN+rVV10": 9.06, "r²SCAN": 8.66, "PBEsol": 10.55, "LDA": 10.84, "HSE06": 9.2}, {"member": "n = 1 (Al35Sc12N45O3)", "r²SCAN+rVV10": 8.17, "r²SCAN": 7.81, "PBEsol": 9.46, "LDA": 9.63, "HSE06": 8.17}, {"member": "n = 2 (Al34Sc12N42O6)", "r²SCAN+rVV10": 8.48, "r²SCAN": 8.11, "PBEsol": 9.88, "LDA": 10.08, "HSE06": 8.48}], "agreement": {"margin": 0.05, "all methods": {"on_each_member's_sign": {"agree": 3, "disagree": 0}, "on_each_pair's_order": {"agree": 3, "disagree": 0}}, "r²SCAN against r²SCAN+rVV10": {"on_each_member's_sign": {"agree": 3, "disagree": 0}, "on_each_pair's_order": {"agree": 3, "disagree": 0}, "mean_difference": -0.377, "mean_absolute_difference_as_percent_of_the_mean_size": 4.4, "mean_absolute_difference_in_changes_between_members_as_percent_of_their_mean_size": 4.5}, "PBEsol against r²SCAN+rVV10": {"on_each_member's_sign": {"agree": 3, "disagree": 0}, "on_each_pair's_order": {"agree": 3, "disagree": 0}, "mean_difference": 1.39, "mean_absolute_difference_as_percent_of_the_mean_size": 16.3, "mean_absolute_difference_in_changes_between_members_as_percent_of_their_mean_size": 22.5}, "LDA against r²SCAN+rVV10": {"on_each_member's_sign": {"agree": 3, "disagree": 0}, "on_each_pair's_order": {"agree": 3, "disagree": 0}, "mean_difference": 1.61, "mean_absolute_difference_as_percent_of_the_mean_size": 18.8, "mean_absolute_difference_in_changes_between_members_as_percent_of_their_mean_size": 36.0}, "HSE06 against r²SCAN+rVV10": {"on_each_member's_sign": {"agree": 3, "disagree": 0}, "on_each_pair's_order": {"agree": 3, "disagree": 0}, "mean_difference": 0.0467, "mean_absolute_difference_as_percent_of_the_mean_size": 0.5, "mean_absolute_difference_in_changes_between_members_as_percent_of_their_mean_size": 15.7}}}, {"quantity": "the wurtzite phase's thickness coupling kt², in %", "methods_and_checks": ["DFT, for one domain at 0 K, from structures that the learned potential PET-MAD proposed. Each functional has its own relaxations. Against measurements, the coupling of stress-free cells in r²SCAN+rVV10 had errors of −4 to +94% (7 values) in AlN and its alloys."], "members": [{"member": "n = 0 (Al36Sc12N48)", "r²SCAN+rVV10": 16.1, "r²SCAN": 15.0, "PBEsol": 18.0, "LDA": 19.5, "HSE06": 16.6}, {"member": "n = 1 (Al35Sc12N45O3)", "r²SCAN+rVV10": 14.1, "r²SCAN": 13.1, "PBEsol": 15.7, "LDA": 16.9, "HSE06": 14.2}, {"member": "n = 2 (Al34Sc12N42O6)", "r²SCAN+rVV10": 14.2, "r²SCAN": 13.2, "PBEsol": 15.9, "LDA": 17.2, "HSE06": 14.3}], "agreement": {"margin": 0.15, "all methods": {"on_each_member's_sign": {"agree": 3, "disagree": 0}, "on_each_pair's_order": {"agree": 2, "disagree": 0, "too_close_to_tell": 1}}, "r²SCAN against r²SCAN+rVV10": {"on_each_member's_sign": {"agree": 3, "disagree": 0}, "on_each_pair's_order": {"agree": 2, "disagree": 0, "too_close_to_tell": 1}, "mean_difference": -1.03, "mean_absolute_difference_as_percent_of_the_mean_size": 7.0, "mean_absolute_difference_in_changes_between_members_as_percent_of_their_mean_size": 5.0}, "PBEsol against r²SCAN+rVV10": {"on_each_member's_sign": {"agree": 3, "disagree": 0}, "on_each_pair's_order": {"agree": 2, "disagree": 0, "too_close_to_tell": 1}, "mean_difference": 1.73, "mean_absolute_difference_as_percent_of_the_mean_size": 11.7, "mean_absolute_difference_in_changes_between_members_as_percent_of_their_mean_size": 15.0}, "LDA against r²SCAN+rVV10": {"on_each_member's_sign": {"agree": 3, "disagree": 0}, "on_each_pair's_order": {"agree": 2, "disagree": 0, "too_close_to_tell": 1}, "mean_difference": 3.07, "mean_absolute_difference_as_percent_of_the_mean_size": 20.7, "mean_absolute_difference_in_changes_between_members_as_percent_of_their_mean_size": 30.0}, "HSE06 against r²SCAN+rVV10": {"on_each_member's_sign": {"agree": 3, "disagree": 0}, "on_each_pair's_order": {"agree": 2, "disagree": 0, "too_close_to_tell": 1}, "mean_difference": 0.233, "mean_absolute_difference_as_percent_of_the_mean_size": 1.6, "mean_absolute_difference_in_changes_between_members_as_percent_of_their_mean_size": 20.0}}}, {"quantity": "the wurtzite phase's C33, in GPa", "methods_and_checks": ["DFT, for one domain at 0 K, from structures that the learned potential PET-MAD proposed. Each functional has its own relaxations. Against measurements, the stiffness of stress-free cells in r²SCAN+rVV10 had errors of −16 to +14% (19 values) in AlN and its alloys."], "members": [{"member": "n = 0 (Al36Sc12N48)", "r²SCAN+rVV10": 248.0, "r²SCAN": 251.0, "PBEsol": 224.0, "LDA": 230.0, "HSE06": 246.0}, {"member": "n = 1 (Al35Sc12N45O3)", "r²SCAN+rVV10": 251.0, "r²SCAN": 253.0, "PBEsol": 227.0, "LDA": 234.0, "HSE06": 250.0}, {"member": "n = 2 (Al34Sc12N42O6)", "r²SCAN+rVV10": 237.0, "r²SCAN": 239.0, "PBEsol": 214.0, "LDA": 220.0, "HSE06": 236.0}], "agreement": {"margin": 1.5, "all methods": {"on_each_member's_sign": {"agree": 3, "disagree": 0}, "on_each_pair's_order": {"agree": 3, "disagree": 0}}, "r²SCAN against r²SCAN+rVV10": {"on_each_member's_sign": {"agree": 3, "disagree": 0}, "on_each_pair's_order": {"agree": 3, "disagree": 0}, "mean_difference": 2.33, "mean_absolute_difference_as_percent_of_the_mean_size": 1.0, "mean_absolute_difference_in_changes_between_members_as_percent_of_their_mean_size": 7.1}, "PBEsol against r²SCAN+rVV10": {"on_each_member's_sign": {"agree": 3, "disagree": 0}, "on_each_pair's_order": {"agree": 3, "disagree": 0}, "mean_difference": -23.7, "mean_absolute_difference_as_percent_of_the_mean_size": 9.6, "mean_absolute_difference_in_changes_between_members_as_percent_of_their_mean_size": 7.1}, "LDA against r²SCAN+rVV10": {"on_each_member's_sign": {"agree": 3, "disagree": 0}, "on_each_pair's_order": {"agree": 3, "disagree": 0}, "mean_difference": -17.3, "mean_absolute_difference_as_percent_of_the_mean_size": 7.1, "mean_absolute_difference_in_changes_between_members_as_percent_of_their_mean_size": 7.1}, "HSE06 against r²SCAN+rVV10": {"on_each_member's_sign": {"agree": 3, "disagree": 0}, "on_each_pair's_order": {"agree": 3, "disagree": 0}, "mean_difference": -1.33, "mean_absolute_difference_as_percent_of_the_mean_size": 0.5, "mean_absolute_difference_in_changes_between_members_as_percent_of_their_mean_size": 7.1}}}]}